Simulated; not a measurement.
{"formula": "BaSr2F6", "space_group": "I4/mmm", "property": "Raman spectrum", "method": {"name": "harmonic modes at Γ, from force constants, Born charges and Raman tensors by perturbation theory in r²SCAN, with Placzek's formula for a powder's areas at 532 nm and 300 K, off resonance", "program": "The DFT code, with our own scripts for the modes, their symmetries and their areas", "known_error": "In our tests on 40 insulators, half of 110 measured Raman lines were met within 1.4%, and nine in ten within 7%; the line of largest area was the one that is measured strongest in 8 of 10 crystals (whose spectra we took from memory), and no efficiency was set against a measured one."}, "notes": ["Strongest means of largest area. Widths aren't calculated, and a narrow line may stand taller.", "Only a few kinds of bond are examined in naming a mode's motion, so it may also stretch others.", "The remaining notes are on the crystal's structure and ground state.", "The gap of a halide in r²SCAN is typically 25 to 35% too narrow, by our tests."], "caution": "Some of these results are doubtful; see the notes after them.", "structure": {"cell": {"a": 4.177, "c": 17.895}, "sites": [["Ba", "2a", 0, 0, 0], ["Sr", "4e", 0, 0, 0.3295], ["F", "4d", 0, 0.5, 0.25], ["F", "8g", 0, 0.5, 0.0904]], "relaxed_in": "r²SCAN", "starting_structure": "a calculated one from the Alexandria database"}, "values": {"lines_allowed_by_symmetry": 8, "strongest_line_cm-1": 271, "strongest_line_percent_of_area": 40, "strongest_line_efficiency_1e-9_per_cm_per_sr": 8.6, "total_efficiency_1e-9_per_cm_per_sr": 21, "lines": [{"frequency_cm-1": 101, "symmetry": "Eg", "area_percent_of_strongest": "<1", "kinetic_energy_and_motion": "Sr 81%, F 19%"}, {"frequency_cm-1": 170, "symmetry": "A1g", "area_percent_of_strongest": "<1", "kinetic_energy_and_motion": "Sr 88%"}, {"frequency_cm-1": 183, "symmetry": "B1g", "area_percent_of_strongest": 13, "kinetic_energy_and_motion": "F 100%"}, {"frequency_cm-1": 194, "symmetry": "Eg", "area_percent_of_strongest": 1, "kinetic_energy_and_motion": "F 82%, Sr 18%; stretches Sr–F"}, {"frequency_cm-1": 271, "symmetry": "Eg", "area_percent_of_strongest": 100, "kinetic_energy_and_motion": "F 99%; stretches Sr–F"}, {"frequency_cm-1": 274, "symmetry": "Eg", "area_percent_of_strongest": 60, "kinetic_energy_and_motion": "F 99%; stretches Ba–F and Sr–F"}, {"frequency_cm-1": 278, "symmetry": "B1g", "area_percent_of_strongest": 71, "kinetic_energy_and_motion": "F 100%"}, {"frequency_cm-1": 351, "symmetry": "A1g", "area_percent_of_strongest": 1, "kinetic_energy_and_motion": "F 88%"}], "optical_modes_by_where_symmetry_allows_them": {"Raman": "2A1g + 2B1g + 4Eg", "infrared": "3A2u + 4Eu", "neither Raman nor infrared": "B2u"}, "mean_electronic_permittivity": 2.21}, "ground_state": {"method": "r²SCAN", "program": "dft", "energy_above_hull_meV_per_atom": 14, "magnetic_order": "none"}, "notes_on_the_results": {"notes": ["The line at 278 cm⁻¹ is 71% as strong as the strongest, so the calculation's error could make them change places.", "For the three strongest lines, the sites with at least 15% of the kinetic energy are: F1 (87%) in the Eg line at 271 cm⁻¹; F1 (50%) and F2 (50%) in the B1g line at 278 cm⁻¹; F2 (88%) in the Eg line at 274 cm⁻¹. An element's sites are numbered in the structure's order.", "A separate calculation of its harmonic spectrum, by frozen waves, found no imaginary mode at its own wavevectors."]}, "run_times": {"this_property": ["r²SCAN DFPT Γ-point phonons, permittivity and Born charges with their ground state (9 atoms, 64 k-points, further k-points of its own for the field's response): 15 s on 16 vCPUs (AMD EPYC).", "r²SCAN DFPT Raman tensors and χ⁽²⁾ with their ground state (9 atoms, 4×4×4 k-mesh, 5×5×5 k-mesh for the density and further k-points of its own for the field's response): 15 s on 16 vCPUs (Intel Xeon).", "Together these used 8.0 vCPU-minutes."]}}